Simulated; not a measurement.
{"formula": "BaSi7P10", "space_group": "P1", "property": "point defect", "of": {"defect": "K on Ba's site"}, "method": {"name": "DD-RSH-CAM supercell at one k-point, with the atoms held where r²SCAN left them after a search in PBEsol, and corrected for its size", "program": "VASP 6.6.1, with our DFT code for the band gap and the permittivities, and pydefect 0.10.1 for the correction", "known_error": "Four deep acceptors' levels were 0.4 to 1.2 eV deeper than measured."}, "notes": ["Charges from +1 to −1 were calculated, in a supercell of 54 atoms whose images lie 9.6 Å apart. There, at one mean-value k-point, away from Γ, VASP relaxed nine defect structures with PBEsol, and then, with r²SCAN, the best at each charge that the defect held. A relaxation stops, often at its first step in the second functional, once it is predicted to gain under 4 meV more in the first or 8 meV in the second, and that gain is counted. One that runs out of steps may have up to 50 meV left. The size correction (after Kumagai and Oba) uses a static permittivity of 13.2 to 14.4 by axis.", "Only the nearest neighbours are listed, so longer bonds may be left out."], "caution": "Some of these results are doubtful; see the notes after them.", "values": {"host_band_gap_eV": 1.38, "stable_charges": [0, -1], "further_charges_may_be_stable": true, "transition_levels": [{"charges": "0/-1", "above_valence_band_eV": null, "below_conduction_band_eV": null}]}, "structure": {"cell": {"a": 6.218, "b": 8.157, "c": 8.203, "alpha": 106.8, "beta": 98.75, "gamma": 105.32}, "sites": [["Ba", "1a", -0.002, 0.0011, 0.0004], ["Si", "1a", 0.0407, 0.825, 0.4482], ["Si", "1a", 0.2354, 0.586, 0.0878], ["Si", "1a", 0.4145, 0.2986, 0.7394], ["Si", "1a", 0.4861, 0.6427, 0.5236], ["Si", "1a", 0.5692, 0.0114, 0.3634], ["Si", "1a", 0.6651, 0.3833, 0.1722], ["Si", "1a", 0.9463, 0.4645, 0.6196], ["P", "1a", 0.1008, 0.3566, 0.8182], ["P", "1a", 0.2087, 0.7265, 0.6459], ["P", "1a", 0.2784, 0.092, 0.4575], ["P", "1a", 0.3527, 0.4327, 0.2535], ["P", "1a", 0.4493, 0.8453, 0.0837], ["P", "1a", 0.5436, 0.1678, 0.9136], ["P", "1a", 0.6659, 0.554, 0.7262], ["P", "1a", 0.7554, 0.9069, 0.5576], ["P", "1a", 0.8352, 0.255, 0.3486], ["P", "1a", 0.9178, 0.6393, 0.1659]], "relaxed_in": "r²SCAN", "starting_structure": "a calculated one from the Open Quantum Materials Database"}, "ground_state": {"method": "r²SCAN", "program": "our DFT code", "energy_above_hull_meV_per_atom": 0, "magnetic_order": "none"}, "notes_on_the_results": {"notes": ["VASP then ran DD-RSH-CAM on three of the defect's structures and on the perfect cell, with the atoms held. Those are the states that were stable in r²SCAN or might become so, and the hybrid hasn't tested any other charge. The valence-band top is the perfect cell's highest level, moved by r²SCAN's step from its k-point to the true top, and the gap of 1.4 eV is DD-RSH-CAM's by our DFT code. DD-RSH-CAM's share of exact exchange falls from 100% at short range to 10% at long range, which is the inverse of the crystal's electronic permittivity, and is half way between at 0.4 Å.", "A carrier is widely spread in the hybrid. In so small a cell its exchange with itself and the size correction then make its level too deep, so that isn't settled. In our tests such acceptors came out 0.15 to 0.35 eV deeper than measured.", "As the Fermi level rises through the gap, the defect's charge goes from 0 to −1. (0/−1) isn't settled, and came out 0.40 eV above the valence-band top and 0.98 eV below the conduction-band bottom. No positive state was found to be stable in the gap (but no starting structure put a second hole into the first one's distortion).", "Counting from the valence-band top, the study from r²SCAN's energies, in HSE06's gap of 1.4 eV, has (0/−1) at 0.36 eV. That puts (0/−1) 1.02 eV below HSE06's conduction-band bottom. That study's energy at a charge of 0 isn't plain r²SCAN's, whose self-interaction tends to spread a carrier. The trapped hole's energy is taken from its orbital, as calculated in the same structure without that carrier.", "At a charge of −1, it has 12 P at 3.44 to 3.74 Å and 1 Si at 4.19 Å, where Ba had 12 P at 3.43 to 3.76 Å and 1 Si at 4.21 Å. At a charge of 0, with one unpaired electron and 56% of the atoms' spin on one P, it has 12 P at 3.45 to 3.90 Å and 3 Si at 4.16 to 4.20 Å, where Ba had 12 P at 3.43 to 3.76 Å and 3 Si at 4.21 to 4.29 Å.", "At a charge of 0 a carrier has a wide orbital, which in so small a cell gains up to 0.18 eV too much by exchange with itself, so it may be bound that much less. With self-interaction taken out, the study in r²SCAN traps a hole 0.36 eV from the valence-band top, at a charge of 0. Methods can differ by half an eV or more on such a carrier, even on one structure.", "The remaining notes are on the crystal's structure and ground state.", "At its size, the gap in r²SCAN is typically 20 to 40% too narrow, by our tests, and can be under half the real one."]}, "run_times": {"this_property": ["Our DFT code, r²SCAN DFPT permittivity and Born charges with their ground state (18 atoms, 80 k-points, further k-points of its own for the field's response): 85 s on 16 vCPUs (AMD EPYC).", "Our DFT code, RPA@r²SCAN dielectric matrix at one q-point with its ground state (18 atoms, 2 k-points, 1,553 empty bands, 150 eV screening cutoff): 39 s on 16 vCPUs (AMD EPYC).", "Our DFT code, DD-RSH-CAM single point (18 atoms, 45 k-points): 3.4 min on 32 vCPUs (AMD EPYC).", "Our DFT code, DD-RSH-CAM's screened stand-in single point with band energies (18 atoms, 45 k-points, bands at 5 k-points): 4.2 min on 32 vCPUs (AMD EPYC).", "Our DFT code, r²SCAN single point (18 atoms, 36 k-points): 16 s on 4 vCPUs (AMD EPYC).", "Our DFT code, HSE06 single point with band energies (18 atoms, 45 k-points, bands at 5 k-points): 11 min on 32 vCPUs (AMD EPYC).", "Our DFT code, r²SCAN single point with band energies (18 atoms, 60 k-points, bands at 4 k-points): 9 s on 16 vCPUs (AMD EPYC).", "Our DFT code, r²SCAN DFPT Γ-point phonons, permittivity and Born charges with their ground state (18 atoms, 80 k-points, further k-points of its own for the field's response): 3.5 min on 16 vCPUs (AMD EPYC).", "pydefect, finite-size charge corrections, 14 runs: 2 to 3 s each on 4 vCPUs, summing to 33 s.", "Its runs, timed or not, include those on the perfect crystal, and the semilocal search for the defect's structures."]}}